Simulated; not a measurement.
{"material": "amorphous Ti₀.₉Ga₀.₁O₁.₉₅ on GaN", "family": "amorphous insulators on GaN and silicon carbide", "design": {"channel": "GaN", "host": "Ti", "guest": "Ga", "share": 0.1, "nitrogen": 0}, "what": "one periodic stack of amorphous Ti₀.₉Ga₀.₁O₁.₉₅ and GaN(0001), with two interfaces", "formula": "Ga124Ti34H18N120O83", "method": "Quenched from the melt with the learned potential PET-MAD, and partly relaxed in r²SCAN with the channel's inner planes held. The barriers use this stack's line-up, HSE06 edges for the channel, and dielectric-dependent PBE0 edges for the vibrating glass. The channel is two mirrored halves, whose backs are capped with hydrogen and face each other across a gap.", "check_against_measurements": {"summary": "Barriers for holes were compared with 18 photoemission values from three groups, mostly of simple oxides on GaN. A change of insulator within one group's values was 0.63 eV off, against 1.03 eV for predicting no change, but among the metal oxides alone it was hardly better than predicting no change. Barriers for electrons failed the same check (1.6 eV off, no better than no change), and oxynitrides, the interface's own dipole and the other properties are unchecked.", "properties": {"barrier for holes": {"bar": "missed, with an error in a change of 0.63 eV, where 0.5 was allowed and predicting no change gives 1.03", "least_change_taken_as_resolved": "0.65 eV"}}, "failed": {"barrier for electrons": "an error in a change of 1.63 eV, against a bar of 0.50 and 1.60 for predicting no change"}}, "known_limit": "Against 12 measured cases on GaN and SiC, ten of this method's conduction edges were within about 0.8 eV, as often high as low. MgO's was about 3 eV too low, and that of an oxide of Al and Ti 1.5 eV too high. So a change in the barrier for electrons between insulators was no better than predicting none.", "caveats": ["By our own rule, a cell is partly crystallised if its cations' strongest Bragg peak is over half a perfect crystal's. Glassy ones have 0.15 to 0.4 of it, and some lie between.", "The hybrid's gaps of these glasses can miss those of real films by about 2 eV either way. Silica's is 9.9 eV against a measured 8.9 (Afanas'ev and Stesmans, 2000), and MgO's barriers on GaN are 2.3 eV for holes and 0.1 for electrons, against a measured 1.2 and 2.8 (Supardan and colleagues, 2019)."], "against_photoemission": "This very pair wasn't compared. In the check's TiO₂ on GaN, the insulator's conduction edge over the channel's valence edge is 0.53 eV above one group's measured value, and the barrier for holes is 0.34 eV above one group's measured value. This design may miss by another amount.", "quench_ps": 14.1, "partly_crystallised": false, "strongest_bragg_peak_of_the_cations": 0.254, "barriers_ev": {"electrons": 1.06, "holes": 0.558}, "r2scan_gap_at_one_k_point_ev": 2.338, "largest_force_left_ev_angstrom": 0.122, "structure_from_learned_potential": {"lattice_angstrom": [[9.567, 5.524, 0.0], [-9.567, 5.524, 0.0], [0.0, 0.0, 45.88]], "sites_fractional": [["Ga", 0.9976, 0.4979, 0.6123], ["Ga", 0.1651, 0.8343, 0.6128], ["Ga", 0.9972, 0.001, 0.6105], ["Ga", 0.1638, 0.3337, 0.6088], ["Ga", 0.3337, 0.6645, 0.6126], ["Ga", 0.3287, 0.1646, 0.6064], ["Ga", 0.4937, 0.4952, 0.6105], ["Ga", 0.6634, 0.8339, 0.6106], ["Ga", 0.4943, 0.9977, 0.6113], ["Ga", 0.6589, 0.3305, 0.613], ["Ga", 0.832, 0.6668, 0.6125], ["Ga", 0.8327, 0.1685, 0.611], ["N", 0.1664, 0.6668, 0.5993], ["N", 0.3284, 0.995, 0.5963], ["N", 0.1603, 0.1657, 0.5962], ["N", 0.3315, 0.5007, 0.5962], ["N", 0.4972, 0.8317, 0.5974], ["N", 0.498, 0.333, 0.5956], ["N", 0.6643, 0.6647, 0.5987], ["N", 0.8295, 0.0005, 0.597], ["N", 0.6624, 0.1656, 0.5985], ["N", 0.8291, 0.4984, 0.5991], ["N", 0.9986, 0.8325, 0.5979], ["N", 0.9976, 0.3353, 0.5964], ["Ga", 0.167, 0.6667, 0.5558], ["Ga", 0.3326, 0.9981, 0.5543], ["Ga", 0.1652, 0.1665, 0.5539], ["Ga", 0.3335, 0.5007, 0.5544], ["Ga", 0.4994, 0.8328, 0.555], ["Ga", 0.5009, 0.3341, 0.5541], ["Ga", 0.6667, 0.6663, 0.5553], ["Ga", 0.8328, 0.0004, 0.5547], ["Ga", 0.666, 0.1668, 0.5555], ["Ga", 0.8326, 0.4996, 0.5558], ["Ga", 0.0003, 0.833, 0.5552], ["Ga", 0.9995, 0.3339, 0.5544], ["N", 0.0, 0.5, 0.541], ["N", 0.1667, 0.8333, 0.541], ["N", 0.0, 0.0, 0.541], ["N", 0.1667, 0.3333, 0.541], ["N", 0.3333, 0.6667, 0.541], ["N", 0.3333, 0.1667, 0.541], ["N", 0.5, 0.5, 0.541], ["N", 0.6667, 0.8333, 0.541], ["N", 0.5, 0.0, 0.541], ["N", 0.6667, 0.3333, 0.541], ["N", 0.8333, 0.6667, 0.541], ["N", 0.8333, 0.1667, 0.541], ["Ga", 0.0, 0.5, 0.4983], ["Ga", 0.1667, 0.8333, 0.4983], ["Ga", 0.0, 0.0, 0.4983], ["Ga", 0.1667, 0.3333, 0.4983], ["Ga", 0.3333, 0.6667, 0.4983], ["Ga", 0.3333, 0.1667, 0.4983], ["Ga", 0.5, 0.5, 0.4983], ["Ga", 0.6667, 0.8333, 0.4983], ["Ga", 0.5, 0.0, 0.4983], ["Ga", 0.6667, 0.3333, 0.4983], ["Ga", 0.8333, 0.6667, 0.4983], ["Ga", 0.8333, 0.1667, 0.4983], ["N", 0.1667, 0.6667, 0.4844], ["N", 0.3333, 1.0, 0.4844], ["N", 0.1667, 0.1667, 0.4844], ["N", 0.3333, 0.5, 0.4844], ["N", 0.5, 0.8333, 0.4844], ["N", 0.5, 0.3333, 0.4844], ["N", 0.6667, 0.6667, 0.4844], ["N", 0.8333, 1.0, 0.4844], ["N", 0.6667, 0.1667, 0.4844], ["N", 0.8333, 0.5, 0.4844], ["N", 0.0, 0.8333, 0.4844], ["N", 1.0, 0.3333, 0.4844], ["Ga", 0.1667, 0.6667, 0.4417], ["Ga", 0.3333, 1.0, 0.4417], ["Ga", 0.1667, 0.1667, 0.4417], ["Ga", 0.3333, 0.5, 0.4417], ["Ga", 0.5, 0.8333, 0.4417], ["Ga", 0.5, 0.3333, 0.4417], ["Ga", 0.6667, 0.6667, 0.4417], ["Ga", 0.8333, 1.0, 0.4417], ["Ga", 0.6667, 0.1667, 0.4417], ["Ga", 0.8333, 0.5, 0.4417], ["Ga", 0.0, 0.8333, 0.4417], ["Ga", 1.0, 0.3333, 0.4417], ["N", 0.0, 0.5, 0.4278], ["N", 0.1667, 0.8333, 0.4278], ["N", 0.0, 0.0, 0.4278], ["N", 0.1667, 0.3333, 0.4278], ["N", 0.3333, 0.6667, 0.4278], ["N", 0.3333, 0.1667, 0.4278], ["N", 0.5, 0.5, 0.4278], ["N", 0.6667, 0.8333, 0.4278], ["N", 0.5, 0.0, 0.4278], ["N", 0.6667, 0.3333, 0.4278], ["N", 0.8333, 0.6667, 0.4278], ["N", 0.8333, 0.1667, 0.4278], ["Ga", 0.0, 0.5, 0.3851], ["Ga", 0.1667, 0.8333, 0.3851], ["Ga", 0.0, 0.0, 0.3851], ["Ga", 0.1667, 0.3333, 0.3851], ["Ga", 0.3333, 0.6667, 0.3851], ["Ga", 0.3333, 0.1667, 0.3851], ["Ga", 0.5, 0.5, 0.3851], ["Ga", 0.6667, 0.8333, 0.3851], ["Ga", 0.5, 0.0, 0.3851], ["Ga", 0.6667, 0.3333, 0.3851], ["Ga", 0.8333, 0.6667, 0.3851], ["Ga", 0.8333, 0.1667, 0.3851], ["N", 0.1667, 0.6667, 0.3712], ["N", 0.3333, 1.0, 0.3712], ["N", 0.1667, 0.1667, 0.3712], ["N", 0.3333, 0.5, 0.3712], ["N", 0.5, 0.8333, 0.3712], ["N", 0.5, 0.3333, 0.3712], ["N", 0.6667, 0.6667, 0.3712], ["N", 0.8333, 1.0, 0.3712], ["N", 0.6667, 0.1667, 0.3712], ["N", 0.8333, 0.5, 0.3712], ["N", 0.0, 0.8333, 0.3712], ["N", 1.0, 0.3333, 0.3712], ["H", 0.3333, 1.0, 0.3489], ["H", 0.1667, 0.1667, 0.3489], ["H", 0.3333, 0.5, 0.3489], ["H", 0.5, 0.8333, 0.3489], ["H", 0.6667, 0.6667, 0.3489], ["H", 0.6667, 0.1667, 0.3489], ["H", 0.8333, 0.5, 0.3489], ["H", 0.0, 0.8333, 0.3489], ["H", 1.0, 0.3333, 0.3489], ["Ga", 0.9907, 0.4954, 0.9988], ["Ga", 0.1652, 0.8352, 0.0006], ["Ga", 0.9979, 0.0032, 0.0011], ["Ga", 0.1652, 0.3366, 0.0027], ["Ga", 0.3384, 0.6673, 0.999], ["Ga", 0.3245, 0.1644, 0.9996], ["Ga", 0.4939, 0.4958, 0.9989], ["Ga", 0.6665, 0.8351, 0.9973], ["Ga", 0.4971, 0.0003, 0.0022], ["Ga", 0.6602, 0.3335, 0.0], ["Ga", 0.8334, 0.6738, 0.0017], ["Ga", 0.8295, 0.1663, 0.9999], ["N", 0.1647, 0.6635, 0.0114], ["N", 0.3314, 0.0026, 0.0144], ["N", 0.1633, 0.1679, 0.0151], ["N", 0.3327, 0.5006, 0.0149], ["N", 0.5015, 0.8339, 0.0142], ["N", 0.4931, 0.3302, 0.0138], ["N", 0.6597, 0.6658, 0.0126], ["N", 0.8292, 0.9999, 0.0139], ["N", 0.6649, 0.1697, 0.0145], ["N", 0.8277, 0.5032, 0.0138], ["N", 0.0017, 0.8385, 0.0155], ["N", 0.9954, 0.3324, 0.0141], ["Ga", 0.1667, 0.6658, 0.0555], ["Ga", 0.3332, 0.0008, 0.0568], ["Ga", 0.1666, 0.1665, 0.0571], ["Ga", 0.3341, 0.5006, 0.0569], ["Ga", 0.5009, 0.8329, 0.0564], ["Ga", 0.499, 0.3329, 0.0563], ["Ga", 0.6649, 0.6668, 0.0558], ["Ga", 0.8323, 0.9996, 0.0564], ["Ga", 0.6668, 0.1674, 0.0567], ["Ga", 0.8325, 0.5003, 0.0564], ["Ga", 0.0007, 0.8344, 0.0573], ["Ga", 0.999, 0.333, 0.0566], ["N", 0.0, 0.5, 0.0706], ["N", 0.1667, 0.8333, 0.0706], ["N", 0.0, 0.0, 0.0706], ["N", 0.1667, 0.3333, 0.0706], ["N", 0.3333, 0.6667, 0.0706], ["N", 0.3333, 0.1667, 0.0706], ["N", 0.5, 0.5, 0.0706], ["N", 0.6667, 0.8333, 0.0706], ["N", 0.5, 0.0, 0.0706], ["N", 0.6667, 0.3333, 0.0706], ["N", 0.8333, 0.6667, 0.0706], ["N", 0.8333, 0.1667, 0.0706], ["Ga", 0.0, 0.5, 0.1132], ["Ga", 0.1667, 0.8333, 0.1132], ["Ga", 0.0, 0.0, 0.1132], ["Ga", 0.1667, 0.3333, 0.1132], ["Ga", 0.3333, 0.6667, 0.1132], ["Ga", 0.3333, 0.1667, 0.1132], ["Ga", 0.5, 0.5, 0.1132], ["Ga", 0.6667, 0.8333, 0.1132], ["Ga", 0.5, 0.0, 0.1132], ["Ga", 0.6667, 0.3333, 0.1132], ["Ga", 0.8333, 0.6667, 0.1132], ["Ga", 0.8333, 0.1667, 0.1132], ["N", 0.1667, 0.6667, 0.1272], ["N", 0.3333, 1.0, 0.1272], ["N", 0.1667, 0.1667, 0.1272], ["N", 0.3333, 0.5, 0.1272], ["N", 0.5, 0.8333, 0.1272], ["N", 0.5, 0.3333, 0.1272], ["N", 0.6667, 0.6667, 0.1272], ["N", 0.8333, 1.0, 0.1272], ["N", 0.6667, 0.1667, 0.1272], ["N", 0.8333, 0.5, 0.1272], ["N", 0.0, 0.8333, 0.1272], ["N", 1.0, 0.3333, 0.1272], ["Ga", 0.1667, 0.6667, 0.1698], ["Ga", 0.3333, 1.0, 0.1698], ["Ga", 0.1667, 0.1667, 0.1698], ["Ga", 0.3333, 0.5, 0.1698], ["Ga", 0.5, 0.8333, 0.1698], ["Ga", 0.5, 0.3333, 0.1698], ["Ga", 0.6667, 0.6667, 0.1698], ["Ga", 0.8333, 1.0, 0.1698], ["Ga", 0.6667, 0.1667, 0.1698], ["Ga", 0.8333, 0.5, 0.1698], ["Ga", 0.0, 0.8333, 0.1698], ["Ga", 1.0, 0.3333, 0.1698], ["N", 0.0, 0.5, 0.1838], ["N", 0.1667, 0.8333, 0.1838], ["N", 0.0, 0.0, 0.1838], ["N", 0.1667, 0.3333, 0.1838], ["N", 0.3333, 0.6667, 0.1838], ["N", 0.3333, 0.1667, 0.1838], ["N", 0.5, 0.5, 0.1838], ["N", 0.6667, 0.8333, 0.1838], ["N", 0.5, 0.0, 0.1838], ["N", 0.6667, 0.3333, 0.1838], ["N", 0.8333, 0.6667, 0.1838], ["N", 0.8333, 0.1667, 0.1838], ["Ga", 0.0, 0.5, 0.2264], ["Ga", 0.1667, 0.8333, 0.2264], ["Ga", 0.0, 0.0, 0.2264], ["Ga", 0.1667, 0.3333, 0.2264], ["Ga", 0.3333, 0.6667, 0.2264], ["Ga", 0.3333, 0.1667, 0.2264], ["Ga", 0.5, 0.5, 0.2264], ["Ga", 0.6667, 0.8333, 0.2264], ["Ga", 0.5, 0.0, 0.2264], ["Ga", 0.6667, 0.3333, 0.2264], ["Ga", 0.8333, 0.6667, 0.2264], ["Ga", 0.8333, 0.1667, 0.2264], ["N", 0.1667, 0.6667, 0.2404], ["N", 0.3333, 1.0, 0.2404], ["N", 0.1667, 0.1667, 0.2404], ["N", 0.3333, 0.5, 0.2404], ["N", 0.5, 0.8333, 0.2404], ["N", 0.5, 0.3333, 0.2404], ["N", 0.6667, 0.6667, 0.2404], ["N", 0.8333, 1.0, 0.2404], ["N", 0.6667, 0.1667, 0.2404], ["N", 0.8333, 0.5, 0.2404], ["N", 0.0, 0.8333, 0.2404], ["N", 1.0, 0.3333, 0.2404], ["H", 0.3333, 1.0, 0.2626], ["H", 0.1667, 0.1667, 0.2626], ["H", 0.3333, 0.5, 0.2626], ["H", 0.5, 0.8333, 0.2626], ["H", 0.6667, 0.6667, 0.2626], ["H", 0.6667, 0.1667, 0.2626], ["H", 0.8333, 0.5, 0.2626], ["H", 0.0, 0.8333, 0.2626], ["H", 1.0, 0.3333, 0.2626], ["O", 0.2671, 0.573, 0.7459], ["Ti", 0.8308, 0.8507, 0.6686], ["O", 0.1096, 0.8649, 0.8043], ["O", 0.3199, 0.3289, 0.9131], ["O", 0.338, 0.6334, 0.8517], ["O", 0.9822, 0.989, 0.7682], ["O", 0.1781, 0.3474, 0.9622], ["O", 0.8602, 0.2065, 0.6498], ["O", 0.5041, 0.7181, 0.7038], ["O", 0.819, 0.3255, 0.6998], ["O", 0.6396, 0.9926, 0.6986], ["O", 0.0959, 0.6077, 0.8801], ["O", 0.2794, 0.702, 0.8037], ["Ti", 0.7859, 0.3037, 0.9394], ["O", 0.7625, 0.6707, 0.8049], ["Ti", 0.4781, 0.303, 0.9342], ["O", 0.971, 0.6219, 0.7671], ["O", 0.9686, 0.988, 0.6502], ["Ti", 0.1301, 0.4033, 0.736], ["O", 0.5125, 0.8538, 0.7521], ["O", 0.4011, 0.658, 0.9619], ["Ti", 0.7046, 0.5821, 0.8906], ["O", 0.6272, 0.1258, 0.8603], ["O", 0.4883, 0.9726, 0.9627], ["Ti", 0.9557, 0.3289, 0.6773], ["Ti", 0.7165, 0.7787, 0.8257], ["Ti", 0.447, 0.2833, 0.6676], ["O", 0.2377, 0.8138, 0.7553], ["O", 0.8535, 0.6946, 0.6542], ["O", 0.8892, 0.3701, 0.9056], ["O", 0.3653, 0.6513, 0.6527], ["Ti", 0.1451, 0.2051, 0.94], ["Ti", 0.1903, 0.5384, 0.8281], ["O", 0.8344, 0.7197, 0.9111], ["Ga", 0.653, 0.5764, 0.7741], ["O", 0.5336, 0.8731, 0.9075], ["O", 0.8084, 0.536, 0.8658], ["Ti", 0.6517, 0.8413, 0.7326], ["O", 0.1536, 0.2465, 0.7421], ["Ti", 0.9778, 0.0621, 0.7317], ["O", 0.6664, 0.7094, 0.7494], ["Ti", 0.9851, 0.6424, 0.8558], ["O", 0.3934, 0.8702, 0.8618], ["Ti", 0.0505, 0.9918, 0.8034], ["O", 0.9701, 0.3946, 0.7477], ["O", 0.4794, 0.4282, 0.7838], ["Ti", 0.476, 0.0426, 0.886], ["Ti", 0.6415, 0.8188, 0.8861], ["O", 0.4755, 0.4562, 0.9586], ["Ti", 0.4547, 0.812, 0.8259], ["O", 0.5474, 0.6368, 0.909], ["Ti", 0.3249, 0.3484, 0.8071], ["O", 0.6671, 0.836, 0.6518], ["O", 0.9979, 0.0454, 0.9608], ["Ti", 0.7522, 0.1472, 0.7211], ["O", 0.3539, 0.3693, 0.8471], ["O", 0.1538, 0.4512, 0.6966], ["O", 0.383, 0.1263, 0.6955], ["O", 0.9469, 0.1949, 0.7072], ["Ga", 0.2946, 0.7243, 0.8881], ["O", 0.9206, 0.4386, 0.962], ["O", 0.0299, 0.8225, 0.8634], ["O", 0.1543, 0.8278, 0.6548], ["Ti", 0.0656, 0.4244, 0.8969], ["Ti", 0.4002, 0.5467, 0.9338], ["O", 0.1266, 0.1195, 0.8653], ["Ti", 0.2344, 0.97, 0.9307], ["O", 0.0755, 0.9789, 0.9152], ["O", 0.8577, 0.7516, 0.9652], ["O", 0.9937, 0.5059, 0.653], ["O", 0.5842, 0.2646, 0.8027], ["O", 0.7926, 0.1571, 0.9596], ["Ti", 0.2244, 0.2992, 0.8754], ["O", 0.396, 0.1043, 0.858], ["O", 0.9622, 0.6208, 0.7079], ["Ti", 0.3064, 0.4718, 0.6714], ["O", 0.0715, 0.2606, 0.9093], ["Ti", 0.6241, 0.9926, 0.9399], ["O", 0.3474, 0.8329, 0.6979], ["O", 0.2074, 0.1625, 0.8041], ["O", 0.612, 0.3241, 0.6518], ["O", 0.6472, 0.1891, 0.7458], ["Ti", 0.5062, 0.8362, 0.6768], ["Ga", 0.321, 0.9606, 0.6747], ["O", 0.7905, 0.0307, 0.7455], ["O", 0.8339, 0.891, 0.7064], ["O", 0.4071, 0.1293, 0.9158], ["O", 0.2127, 0.425, 0.8026], ["Ti", 0.3445, 0.7607, 0.7363], ["O", 0.632, 0.8811, 0.8512], ["Ti", 0.8686, 0.8693, 0.9391], ["O", 0.3837, 0.1881, 0.7519], ["Ti", 0.9878, 0.9494, 0.8763], ["O", 0.1654, 0.3563, 0.6487], ["O", 0.7078, 0.8774, 0.956], ["O", 0.0395, 0.5826, 0.8229], ["Ti", 0.8876, 0.5032, 0.7381], ["O", 0.3502, 0.3459, 0.6969], ["O", 0.1112, 0.0332, 0.7136], ["O", 0.1139, 0.3833, 0.8608], ["Ti", 0.1318, 0.7313, 0.7876], ["O", 0.6286, 0.3112, 0.9593], ["O", 0.2547, 0.5581, 0.9108], ["Ti", 0.5647, 0.2744, 0.7644], ["O", 0.5603, 0.7459, 0.8062], ["O", 0.8256, 0.9371, 0.8977], ["Ga", 0.9966, 0.6613, 0.6699], ["O", 0.6016, 0.4084, 0.9077], ["O", 0.6425, 0.1371, 0.917], ["Ti", 0.5235, 0.1264, 0.8306], ["O", 0.7004, 0.4588, 0.7511], ["O", 0.2907, 0.1615, 0.9586], ["O", 0.1677, 0.8635, 0.9617], ["O", 0.485, 0.9726, 0.8092], ["O", 0.6753, 0.6859, 0.8616], ["O", 0.9071, 0.9382, 0.8324], ["O", 0.4494, 0.451, 0.6497], ["Ti", 0.2775, 0.1865, 0.7222], ["O", 0.4585, 0.9577, 0.6504], ["O", 0.2844, 0.8697, 0.9085], ["O", 0.3173, 0.146, 0.6457]]}, "structure_after_r2scan": {"lattice_angstrom": [[9.567, 5.524, 0.0], [-9.567, 5.524, 0.0], [0.0, 0.0, 45.88]], "sites_fractional": [["Ga", 0.0007, 0.5013, 0.6119], ["Ga", 0.1685, 0.8372, 0.6127], ["Ga", 0.9995, 0.0027, 0.6108], ["Ga", 0.1658, 0.3363, 0.6092], ["Ga", 0.3371, 0.6674, 0.6126], ["Ga", 0.3311, 0.1661, 0.6072], ["Ga", 0.4961, 0.497, 0.6103], ["Ga", 0.6664, 0.8363, 0.611], ["Ga", 0.4973, 0.0002, 0.6111], ["Ga", 0.6617, 0.3332, 0.613], ["Ga", 0.8347, 0.6695, 0.6128], ["Ga", 0.836, 0.1707, 0.6109], ["N", 0.1697, 0.6698, 0.599], ["N", 0.3313, 0.9977, 0.5963], ["N", 0.1634, 0.1683, 0.5966], ["N", 0.3336, 0.5028, 0.5963], ["N", 0.5004, 0.8344, 0.5975], ["N", 0.4995, 0.334, 0.5958], ["N", 0.6668, 0.667, 0.5988], ["N", 0.8323, 0.0022, 0.597], ["N", 0.6655, 0.1683, 0.5986], ["N", 0.8314, 0.501, 0.5991], ["N", 0.0012, 0.8347, 0.5979], ["N", 0.0007, 0.3384, 0.5962], ["Ga", 0.1675, 0.6672, 0.5558], ["Ga", 0.3328, 0.9985, 0.5544], ["Ga", 0.1656, 0.1668, 0.5543], ["Ga", 0.3336, 0.5009, 0.5545], ["Ga", 0.4998, 0.8332, 0.5551], ["Ga", 0.5009, 0.334, 0.5542], ["Ga", 0.6671, 0.6667, 0.5555], ["Ga", 0.8331, 0.0005, 0.5548], ["Ga", 0.6663, 0.1671, 0.5556], ["Ga", 0.8328, 0.5, 0.5558], ["Ga", 0.0005, 0.8333, 0.5553], ["Ga", 0.0, 0.3344, 0.5544], ["N", 0.0, 0.5, 0.541], ["N", 0.1667, 0.8333, 0.541], ["N", 0.0, 0.0, 0.541], ["N", 0.1667, 0.3333, 0.541], ["N", 0.3333, 0.6667, 0.541], ["N", 0.3333, 0.1667, 0.541], ["N", 0.5, 0.5, 0.541], ["N", 0.6667, 0.8333, 0.541], ["N", 0.5, 0.0, 0.541], ["N", 0.6667, 0.3333, 0.541], ["N", 0.8333, 0.6667, 0.541], ["N", 0.8333, 0.1667, 0.541], ["Ga", 0.0, 0.5, 0.4983], ["Ga", 0.1667, 0.8333, 0.4983], ["Ga", 0.0, 0.0, 0.4983], ["Ga", 0.1667, 0.3333, 0.4983], ["Ga", 0.3333, 0.6667, 0.4983], ["Ga", 0.3333, 0.1667, 0.4983], ["Ga", 0.5, 0.5, 0.4983], ["Ga", 0.6667, 0.8333, 0.4983], ["Ga", 0.5, 0.0, 0.4983], ["Ga", 0.6667, 0.3333, 0.4983], ["Ga", 0.8333, 0.6667, 0.4983], ["Ga", 0.8333, 0.1667, 0.4983], ["N", 0.1667, 0.6667, 0.4844], ["N", 0.3333, 1.0, 0.4844], ["N", 0.1667, 0.1667, 0.4844], ["N", 0.3333, 0.5, 0.4844], ["N", 0.5, 0.8333, 0.4844], ["N", 0.5, 0.3333, 0.4844], ["N", 0.6667, 0.6667, 0.4844], ["N", 0.8333, 1.0, 0.4844], ["N", 0.6667, 0.1667, 0.4844], ["N", 0.8333, 0.5, 0.4844], ["N", 0.0, 0.8333, 0.4844], ["N", 1.0, 0.3333, 0.4844], ["Ga", 0.1667, 0.6667, 0.4417], ["Ga", 0.3333, 1.0, 0.4417], ["Ga", 0.1667, 0.1667, 0.4417], ["Ga", 0.3333, 0.5, 0.4417], ["Ga", 0.5, 0.8333, 0.4417], ["Ga", 0.5, 0.3333, 0.4417], ["Ga", 0.6667, 0.6667, 0.4417], ["Ga", 0.8333, 1.0, 0.4417], ["Ga", 0.6667, 0.1667, 0.4417], ["Ga", 0.8333, 0.5, 0.4417], ["Ga", 0.0, 0.8333, 0.4417], ["Ga", 1.0, 0.3333, 0.4417], ["N", 0.0, 0.5, 0.4278], ["N", 0.1667, 0.8333, 0.4278], ["N", 0.0, 0.0, 0.4278], ["N", 0.1667, 0.3333, 0.4278], ["N", 0.3333, 0.6667, 0.4278], ["N", 0.3333, 0.1667, 0.4278], ["N", 0.5, 0.5, 0.4278], ["N", 0.6667, 0.8333, 0.4278], ["N", 0.5, 0.0, 0.4278], ["N", 0.6667, 0.3333, 0.4278], ["N", 0.8333, 0.6667, 0.4278], ["N", 0.8333, 0.1667, 0.4278], ["Ga", 0.0, 0.5, 0.3851], ["Ga", 0.1667, 0.8333, 0.3851], ["Ga", 0.0, 0.0, 0.3851], ["Ga", 0.1667, 0.3333, 0.3851], ["Ga", 0.3333, 0.6667, 0.3851], ["Ga", 0.3333, 0.1667, 0.3851], ["Ga", 0.5, 0.5, 0.3851], ["Ga", 0.6667, 0.8333, 0.3851], ["Ga", 0.5, 0.0, 0.3851], ["Ga", 0.6667, 0.3333, 0.3851], ["Ga", 0.8333, 0.6667, 0.3851], ["Ga", 0.8333, 0.1667, 0.3851], ["N", 0.1667, 0.6667, 0.3712], ["N", 0.3333, 1.0, 0.3712], ["N", 0.1667, 0.1667, 0.3712], ["N", 0.3333, 0.5, 0.3712], ["N", 0.5, 0.8333, 0.3712], ["N", 0.5, 0.3333, 0.3712], ["N", 0.6667, 0.6667, 0.3712], ["N", 0.8333, 1.0, 0.3712], ["N", 0.6667, 0.1667, 0.3712], ["N", 0.8333, 0.5, 0.3712], ["N", 0.0, 0.8333, 0.3712], ["N", 1.0, 0.3333, 0.3712], ["H", 0.3333, 1.0, 0.3489], ["H", 0.1667, 0.1667, 0.3489], ["H", 0.3333, 0.5, 0.3489], ["H", 0.5, 0.8333, 0.3489], ["H", 0.6667, 0.6667, 0.3489], ["H", 0.6667, 0.1667, 0.3489], ["H", 0.8333, 0.5, 0.3489], ["H", 0.0, 0.8333, 0.3489], ["H", 1.0, 0.3333, 0.3489], ["Ga", 0.994, 0.4944, 0.9996], ["Ga", 0.168, 0.834, 0.0013], ["Ga", 0.0013, 0.0016, 0.0011], ["Ga", 0.168, 0.3343, 0.0025], ["Ga", 0.3431, 0.6647, 0.9991], ["Ga", 0.3281, 0.1626, 0.9995], ["Ga", 0.4974, 0.4937, 0.9989], ["Ga", 0.67, 0.8326, 0.9973], ["Ga", 0.5002, 0.9984, 0.0019], ["Ga", 0.6634, 0.3308, 1.0], ["Ga", 0.8363, 0.6715, 0.0019], ["Ga", 0.8325, 0.1646, 0.0003], ["N", 0.1688, 0.6623, 0.0115], ["N", 0.3355, 0.0014, 0.0146], ["N", 0.1667, 0.1664, 0.015], ["N", 0.3355, 0.4976, 0.015], ["N", 0.5049, 0.8325, 0.014], ["N", 0.4966, 0.3283, 0.0139], ["N", 0.6629, 0.6642, 0.0127], ["N", 0.8325, 0.9981, 0.014], ["N", 0.6676, 0.1674, 0.0145], ["N", 0.8299, 0.5009, 0.0139], ["N", 0.0039, 0.837, 0.0157], ["N", 0.9988, 0.3307, 0.0143], ["Ga", 0.1674, 0.6657, 0.0556], ["Ga", 0.3339, 0.001, 0.0568], ["Ga", 0.167, 0.1664, 0.057], ["Ga", 0.3343, 0.5001, 0.0569], ["Ga", 0.5013, 0.8329, 0.0563], ["Ga", 0.4994, 0.3326, 0.0562], ["Ga", 0.6653, 0.6667, 0.0559], ["Ga", 0.8327, 0.9994, 0.0564], ["Ga", 0.6669, 0.1671, 0.0567], ["Ga", 0.8325, 0.4999, 0.0565], ["Ga", 0.0008, 0.8344, 0.0573], ["Ga", 0.9995, 0.3326, 0.0567], ["N", 0.0, 0.5, 0.0706], ["N", 0.1667, 0.8333, 0.0706], ["N", 0.0, 0.0, 0.0706], ["N", 0.1667, 0.3333, 0.0706], ["N", 0.3333, 0.6667, 0.0706], ["N", 0.3333, 0.1667, 0.0706], ["N", 0.5, 0.5, 0.0706], ["N", 0.6667, 0.8333, 0.0706], ["N", 0.5, 0.0, 0.0706], ["N", 0.6667, 0.3333, 0.0706], ["N", 0.8333, 0.6667, 0.0706], ["N", 0.8333, 0.1667, 0.0706], ["Ga", 0.0, 0.5, 0.1132], ["Ga", 0.1667, 0.8333, 0.1132], ["Ga", 0.0, 0.0, 0.1132], ["Ga", 0.1667, 0.3333, 0.1132], ["Ga", 0.3333, 0.6667, 0.1132], ["Ga", 0.3333, 0.1667, 0.1132], ["Ga", 0.5, 0.5, 0.1132], ["Ga", 0.6667, 0.8333, 0.1132], ["Ga", 0.5, 0.0, 0.1132], ["Ga", 0.6667, 0.3333, 0.1132], ["Ga", 0.8333, 0.6667, 0.1132], ["Ga", 0.8333, 0.1667, 0.1132], ["N", 0.1667, 0.6667, 0.1272], ["N", 0.3333, 1.0, 0.1272], ["N", 0.1667, 0.1667, 0.1272], ["N", 0.3333, 0.5, 0.1272], ["N", 0.5, 0.8333, 0.1272], ["N", 0.5, 0.3333, 0.1272], ["N", 0.6667, 0.6667, 0.1272], ["N", 0.8333, 1.0, 0.1272], ["N", 0.6667, 0.1667, 0.1272], ["N", 0.8333, 0.5, 0.1272], ["N", 0.0, 0.8333, 0.1272], ["N", 1.0, 0.3333, 0.1272], ["Ga", 0.1667, 0.6667, 0.1698], ["Ga", 0.3333, 1.0, 0.1698], ["Ga", 0.1667, 0.1667, 0.1698], ["Ga", 0.3333, 0.5, 0.1698], ["Ga", 0.5, 0.8333, 0.1698], ["Ga", 0.5, 0.3333, 0.1698], ["Ga", 0.6667, 0.6667, 0.1698], ["Ga", 0.8333, 1.0, 0.1698], ["Ga", 0.6667, 0.1667, 0.1698], ["Ga", 0.8333, 0.5, 0.1698], ["Ga", 0.0, 0.8333, 0.1698], ["Ga", 1.0, 0.3333, 0.1698], ["N", 0.0, 0.5, 0.1838], ["N", 0.1667, 0.8333, 0.1838], ["N", 0.0, 0.0, 0.1838], ["N", 0.1667, 0.3333, 0.1838], ["N", 0.3333, 0.6667, 0.1838], ["N", 0.3333, 0.1667, 0.1838], ["N", 0.5, 0.5, 0.1838], ["N", 0.6667, 0.8333, 0.1838], ["N", 0.5, 0.0, 0.1838], ["N", 0.6667, 0.3333, 0.1838], ["N", 0.8333, 0.6667, 0.1838], ["N", 0.8333, 0.1667, 0.1838], ["Ga", 0.0, 0.5, 0.2264], ["Ga", 0.1667, 0.8333, 0.2264], ["Ga", 0.0, 0.0, 0.2264], ["Ga", 0.1667, 0.3333, 0.2264], ["Ga", 0.3333, 0.6667, 0.2264], ["Ga", 0.3333, 0.1667, 0.2264], ["Ga", 0.5, 0.5, 0.2264], ["Ga", 0.6667, 0.8333, 0.2264], ["Ga", 0.5, 0.0, 0.2264], ["Ga", 0.6667, 0.3333, 0.2264], ["Ga", 0.8333, 0.6667, 0.2264], ["Ga", 0.8333, 0.1667, 0.2264], ["N", 0.1667, 0.6667, 0.2404], ["N", 0.3333, 1.0, 0.2404], ["N", 0.1667, 0.1667, 0.2404], ["N", 0.3333, 0.5, 0.2404], ["N", 0.5, 0.8333, 0.2404], ["N", 0.5, 0.3333, 0.2404], ["N", 0.6667, 0.6667, 0.2404], ["N", 0.8333, 1.0, 0.2404], ["N", 0.6667, 0.1667, 0.2404], ["N", 0.8333, 0.5, 0.2404], ["N", 0.0, 0.8333, 0.2404], ["N", 1.0, 0.3333, 0.2404], ["H", 0.3333, 1.0, 0.2626], ["H", 0.1667, 0.1667, 0.2626], ["H", 0.3333, 0.5, 0.2626], ["H", 0.5, 0.8333, 0.2626], ["H", 0.6667, 0.6667, 0.2626], ["H", 0.6667, 0.1667, 0.2626], ["H", 0.8333, 0.5, 0.2626], ["H", 0.0, 0.8333, 0.2626], ["H", 1.0, 0.3333, 0.2626], ["O", 0.2779, 0.5865, 0.747], ["Ti", 0.8369, 0.8572, 0.669], ["O", 0.1413, 0.9115, 0.8046], ["O", 0.3339, 0.3279, 0.9141], ["O", 0.3705, 0.6794, 0.8591], ["O", 0.9916, 0.0145, 0.7703], ["O", 0.1832, 0.3417, 0.9621], ["O", 0.8726, 0.209, 0.6492], ["O", 0.5111, 0.7319, 0.7046], ["O", 0.8266, 0.3296, 0.6958], ["O", 0.6504, 0.0042, 0.6969], ["O", 0.1001, 0.5833, 0.8733], ["O", 0.3024, 0.755, 0.8135], ["Ti", 0.7987, 0.3029, 0.9396], ["O", 0.7785, 0.6935, 0.8054], ["Ti", 0.4846, 0.2942, 0.9349], ["O", 0.9928, 0.664, 0.7687], ["O", 0.9761, 0.9926, 0.6505], ["Ti", 0.1386, 0.4215, 0.7354], ["O", 0.5263, 0.8707, 0.7522], ["O", 0.4135, 0.6508, 0.9631], ["Ti", 0.7026, 0.5664, 0.89], ["O", 0.6917, 0.194, 0.859], ["O", 0.4989, 0.9726, 0.9622], ["Ti", 0.9695, 0.3379, 0.6756], ["Ti", 0.7326, 0.7973, 0.8272], ["Ti", 0.4535, 0.2911, 0.6679], ["O", 0.2619, 0.8308, 0.7581], ["O", 0.8591, 0.6994, 0.6542], ["O", 0.9103, 0.3707, 0.9074], ["O", 0.3734, 0.659, 0.6526], ["Ti", 0.1541, 0.1996, 0.9399], ["Ti", 0.2113, 0.582, 0.8359], ["O", 0.8301, 0.698, 0.9113], ["Ga", 0.6675, 0.5967, 0.7749], ["O", 0.5324, 0.84, 0.912], ["O", 0.8039, 0.5247, 0.8633], ["Ti", 0.6643, 0.8579, 0.7323], ["O", 0.1629, 0.266, 0.7426], ["Ti", 0.9904, 0.0818, 0.7327], ["O", 0.6809, 0.7295, 0.7502], ["Ti", 0.9839, 0.6345, 0.8556], ["O", 0.4446, 0.9341, 0.8685], ["Ti", 0.0678, 0.0275, 0.8049], ["O", 0.9814, 0.4225, 0.7467], ["O", 0.4951, 0.4581, 0.7866], ["Ti", 0.5295, 0.1099, 0.8826], ["Ti", 0.6544, 0.8076, 0.888], ["O", 0.4863, 0.4502, 0.9589], ["Ti", 0.4887, 0.8565, 0.8303], ["O", 0.5521, 0.6151, 0.9082], ["Ti", 0.3441, 0.3884, 0.8103], ["O", 0.6731, 0.8417, 0.652], ["O", 0.0066, 0.039, 0.9607], ["Ti", 0.7639, 0.1629, 0.7183], ["O", 0.3837, 0.389, 0.8494], ["O", 0.1678, 0.47, 0.6962], ["O", 0.3914, 0.1389, 0.6967], ["O", 0.9629, 0.2138, 0.7073], ["Ga", 0.3513, 0.7583, 0.8939], ["O", 0.9248, 0.4354, 0.963], ["O", 0.0317, 0.8158, 0.8635], ["O", 0.1623, 0.8353, 0.6544], ["Ti", 0.0878, 0.4269, 0.8973], ["Ti", 0.4074, 0.5379, 0.9344], ["O", 0.1538, 0.1163, 0.865], ["Ti", 0.2377, 0.9547, 0.9296], ["O", 0.0805, 0.9689, 0.9153], ["O", 0.8648, 0.7417, 0.9649], ["O", 0.0027, 0.5147, 0.6525], ["O", 0.6457, 0.3171, 0.798], ["O", 0.7996, 0.1531, 0.96], ["Ti", 0.2459, 0.2991, 0.8757], ["O", 0.4597, 0.1726, 0.8523], ["O", 0.983, 0.6447, 0.708], ["Ti", 0.3134, 0.4808, 0.6712], ["O", 0.0857, 0.2526, 0.9082], ["Ti", 0.6343, 0.9873, 0.9402], ["O", 0.357, 0.8481, 0.6983], ["O", 0.2091, 0.2061, 0.8053], ["O", 0.6163, 0.33, 0.6518], ["O", 0.6584, 0.2065, 0.7424], ["Ti", 0.5125, 0.8469, 0.6767], ["Ga", 0.3281, 0.9745, 0.6743], ["O", 0.8011, 0.0478, 0.7442], ["O", 0.8451, 0.905, 0.7063], ["O", 0.411, 0.1172, 0.9148], ["O", 0.2503, 0.4848, 0.8092], ["Ti", 0.3589, 0.7744, 0.7365], ["O", 0.6539, 0.8976, 0.8563], ["Ti", 0.8801, 0.8621, 0.9391], ["O", 0.4026, 0.2191, 0.7531], ["Ti", 0.0032, 0.9528, 0.8757], ["O", 0.1694, 0.363, 0.6491], ["O", 0.7188, 0.874, 0.9564], ["O", 0.0527, 0.6084, 0.8209], ["Ti", 0.913, 0.5441, 0.7405], ["O", 0.3597, 0.359, 0.6972], ["O", 0.1231, 0.0483, 0.7161], ["O", 0.1499, 0.3912, 0.8619], ["Ti", 0.1555, 0.7681, 0.791], ["O", 0.6329, 0.3012, 0.9594], ["O", 0.263, 0.5576, 0.9132], ["Ti", 0.5902, 0.3009, 0.7613], ["O", 0.579, 0.78, 0.809], ["O", 0.8371, 0.9283, 0.8995], ["Ga", 0.0053, 0.6699, 0.6695], ["O", 0.6096, 0.3868, 0.9069], ["O", 0.6602, 0.1299, 0.9156], ["Ti", 0.5933, 0.1886, 0.8278], ["O", 0.7183, 0.4879, 0.7495], ["O", 0.3008, 0.161, 0.9585], ["O", 0.1751, 0.8681, 0.9629], ["O", 0.5383, 0.0173, 0.8118], ["O", 0.6866, 0.689, 0.8614], ["O", 0.9223, 0.9557, 0.8344], ["O", 0.4532, 0.4547, 0.6494], ["Ti", 0.2901, 0.2046, 0.7233], ["O", 0.4639, 0.9655, 0.6504], ["O", 0.2459, 0.8234, 0.9101], ["O", 0.324, 0.1461, 0.6466]]}, "definitions": "The barrier for holes is the channel's valence edge less the insulator's, and that for electrons is the insulator's conduction edge less the channel's. By our own rule, the glass's valence edge passes over one filled level for every 20 anions, which in oxides usually puts it 0.2 to 0.7 eV under the highest, and with nitrogen can put it further. Its conduction edge passes over up to as many empty levels that are spread over fewer than ten atoms.", "run_times": ["r²SCAN and HSE06 on the channel's crystal (4 atoms): 11 s on 16 vCPUs (Intel Xeon).", "melt, quench and vibrations of the glass with PET-MAD, 6 runs (106 atoms): 951 to 2,328 s each on 4 vCPUs (AMD EPYC, Intel Xeon).", "r²SCAN relaxation of the glass in the DFT code, 6 runs (106 atoms): 289 to 1,192 s each on 16 vCPUs (AMD EPYC, Intel Xeon).", "levels of the glass in the DFT code, once with HSE06 and twice with dielectric-dependent PBE0, 6 runs (106 atoms): 273 to 682 s each on 16 vCPUs (AMD EPYC, Intel Xeon).", "melt and quench of the insulator on the channel with PET-MAD, 10 runs (289 atoms): 696 to 1,691 s each on 16 vCPUs (AMD EPYC, Intel Xeon).", "r²SCAN relaxation of the stack in the DFT code, 10 runs (379 atoms): 372 to 1,015 s each on 16 vCPUs (AMD EPYC, Intel Xeon)."]}